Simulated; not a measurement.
{"film": "amorphous In–Ga–Zn oxide (In:Ga:Zn = 4:1:1)", "defect": "one added H", "series": "Added H atoms in amorphous In–Ga–Zn oxide (In:Ga:Zn = 4:1:1), from site to site", "method": "Plane-wave PAW DFT in our DFT code, at the one k-point (¼, ¼, ¼) and at the film's own fixed lattice. r²SCAN found the structures, with the middle of a smooth cutoff at 330 eV in the searches and then at 540 eV. HSE06, DD-PBE0 and HISS are single points at those structures, at 510 eV. DD-PBE0 has 1/ε∞ = 0.257 of exact exchange, by the film's calculated ε∞, and HISS is a double range-separated hybrid. An even number of electrons was relaxed without spin, and then tested for a lower magnetic state in r²SCAN, but in the hybrids only at saddles with a narrow gap. \"HSE06, relaxed\" is no single point, but has each structure converged again in HSE06. At each charge DFT relaxed starting structures about the site, and for a full shell that stayed there a learned potential proposed more. The lowest form at the site was taken, which needn't be the lowest in the cell. Where hops were searched, it then settled, step by step, into any lower minimum that it reaches with its electrons kept, either over less than 0.2 eV or, if that minimum is no hop away, by a way no higher than its lowest hop. Values are for the settled form unless they say otherwise. H was searched throughout one sphere, of radius 3.5 Å about an O, so its forms lie at different places. At +1 it's a hydroxyl. At −1 it was searched as H⁻ on metal, and separately as a hydroxyl beside two electrons that metals trap within 4.2 Å of the H, and a level takes the lower of those in each method unless it says otherwise. That second search mostly began by drawing two metals together as the O between them made way. It had no learned potential, hops or settling, so how fast its form arises is unknown, and charge 0 wasn't started from it. A hop moves an O or H by over 1.5 Å to another site, or changes what an H is bonded to. It keeps any trapped electrons at every minimum and saddle on its way, and in r²SCAN has a barrier back of at least 0.15 eV. Its barrier is r²SCAN's highest saddle over the start, with no zero-point energy or correction for images. Where it has several, those within 0.1 eV of that one were tested too, and some lower ones, as where its prefactor is large. Its rate adds the waiting time over any of them that lengthens the wait by a quarter or more in some method. An untested one may still be the slowest. A rate is along that one way, and counts no time in any minimum but the start. A hop's end may fall further. A single hop may be undone, so these aren't the activation energies of diffusion. Climbing-image nudged elastic bands (NEBs) ran towards the likeliest neighbouring minima. A saddle was sought at each hump, and any that converged was relaxed down both sides, until saddles, or NEBs with no hump, joined the two ends, or a few rounds had run. The lowest hops found are given, with each sort of end in turn. Rates are from harmonic transition-state theory with quantum modes and no thermal expansion, times Skodje and Truhlar's tunnelling factor for a parabolic barrier. A prefactor is one saddle's rate divided by exp(−barrier/kT), so it includes the zero-point energy, which the barrier leaves out. Every method's rate has r²SCAN's prefactor, in which any other mode within 15 cm⁻¹ of zero counts as 15. The modes are the whole cell's, at the lower cutoff. Structures and charges are r²SCAN's. In, Ga and Zn count as bonded to O within 2.65, 2.35 and 2.5 Å, and to H within 2.45, 2.2 and 2.25. A bond to O is broken or made if it passes that by 0.15 Å on both sides. Coordinates are in Å from the O, the vacant site, the H or the middle of two H.", "film's_making": "The film is modelled by 7 cubic, periodic and stoichiometric cells of 174 atoms, with no surface and no hydrogen of their own. A learned potential cooled each from a melt, at 10 K/ps from 1,900 to 700 K, at no pressure. 1 more of this film's cells was dropped for beginning to crystallise. r²SCAN relaxed the cells to zero pressure, though a cube keeps a shear stress of about 1 GPa, and aged them: it put a vacancy (neutral, and +2) or a proton at each O, or a hydride beside each metal atom, relaxed, undid that and relaxed again, and kept any form that was over 0.04 eV lower with no O–O or metal–metal bond. A wider search can still find lower ones. A sputtered or ALD film isn't made so, and its structure may differ.", "known_errors": "At 34 sites r²SCAN's search was repeated with twice the effort and another seed. Of their 50 lowest barriers, 37 stayed within 0.05 eV. The rest moved by a median of 24%, and three several-fold, mostly as the defect began in another form. At the full cutoff and with opposite finite differences, 12 hops' r²SCAN prefactors moved by 0.08 of a decade (root mean square; 20%), but the harmonic approximation itself wasn't tested. Converged again in cells eight times as large, in r²SCAN at the lower cutoff, 61 barriers moved by 0.10 eV (root mean square; 12% of their mean), and most where the defect rearranges the film widely. Nine more had saddles whose filled level lay over r²SCAN's conduction edge or within 0.3 eV of it, and at least four of those ionised. Even with their electrons kept at the defect, the nine fell by 25% on average (17% in HSE06 at those structures), and two by over 75%. At the same structures, 31 r²SCAN barriers differed in VASP by 0.05 eV (root mean square; 6%). Against the RPA at the same structures, 36 barriers of defects with H were on average 12% lower in r²SCAN, and 7 to 8% in HSE06 and DD-PBE0, while HISS's scattered by 12%. For 24 of bare vacancies, the root mean square difference was 5% in HSE06 and DD-PBE0, 10% in r²SCAN and 14% in HISS. ", "lab_check": "We found no measurement of single hops in a film, or of H⁻'s, so only H⁺'s long-range diffusion was tested. For H⁺ in crystalline In₂O₃, HSE06's diffusivity at 450 °C was 6 times the measured one, within our bar of 30 times, but its activation energy was 44% (0.21 eV) too high, which misses our bar of 25%. In amorphous InGaZnO₄, HSE06's diffusivity (a geometric mean of eight cells) was off from four measured ones by a factor of 12 (from the logarithms' root mean square), within the bar of 30, being about 12 times too low at 100 °C and 19 times too high at 400. Its activation energy was 54% (0.44 eV) over the slope through those four, which misses the bar of 25%, and the other methods' were 46 to 68% over. The search was widened after the first comparison, in which HSE06 had a factor of 14 and 61%. The four are from one study, by way of a later paper's figure, of films rich in H whose ratio we took to be 1:1:1, and don't lie on one line: deuterium's slope up to 200 °C is 0.89 eV, and H's from 300 °C is 1.29. In crystalline ZnO, where we set no bar as measured slopes disagree, HSE06's diffusivity at 300 °C was about 85 times two measured ones, which traps may lower. Models of films' anneals and transistors' drift that were built on like calculations have missed their tests against measurements.", "cell": {"atoms": "In48 Ga12 Zn12 O102", "side_Å": 13.18, "film's_density_g/cm³": 6.37}, "site": "cell 3, site 163, an O that was chosen at random, apart from its cell's others", "charges": [{"charge": "+1", "start": {"hydrogen_is": "a hydroxyl", "hydrogen": [{"nearest_O_Å": 0.977, "next_O_Å": 2.25, "between_those_O_Å": 3.08, "nearest_O's_metals": "In at 2.17 Å (5 O), In at 2.24 Å (6 O), In at 2.33 Å (6 O)", "Bader_charge_e": 0.6}]}, "search": "15 relaxations at neighbouring places, 26 NEBs and 31 saddles", "hops": [{"hop": "the proton moves to another O", "saddles_on_the_way": 1, "H_moves_Å": [0.86], "film's_change": {"furthest_move": "O by 0.72 Å", "move_over_0.5_Å": "1 O", "bonds_broken": "1 In–O"}, "saddle": {"its_unstable_mode_moves_most": "H", "hydrogen": [{"nearest_O_Å": 1.174, "next_O_Å": 1.3, "between_those_O_Å": 2.44, "nearest_O's_metals": "In at 2.12 Å (5 O), In at 2.18 Å (6 O), In at 2.26 Å (5 O)", "Bader_charge_e": 0.61}], "atoms_within_3.5_Å_of_the_moving_H_xyz": "H 0.00 0.00 0.00; O 0.73 -0.89 -0.22; O -0.69 1.09 -0.09; In 1.67 0.65 -1.59; O -0.09 -0.13 -2.59; In -2.26 0.55 -1.38; In -0.24 -2.10 -1.76; O -0.13 0.41 2.76; In 1.35 -2.17 1.35; In -0.81 2.18 1.72; O -2.32 -1.50 -1.60; O 2.60 -0.65 2.01; O 3.02 1.54 -0.26", "imaginary_wavenumber_cm⁻¹": 818}, "end": {"hydrogen_is": "a hydroxyl", "hydrogen": [{"nearest_O_Å": 0.991, "next_O_Å": 1.8, "between_those_O_Å": 2.74, "nearest_O's_metals": "In at 2.15 Å (6 O), In at 2.15 Å (6 O)", "Bader_charge_e": 0.61}]}, "end_over_the_start_eV": {"r²SCAN": 0.06, "HSE06": -0.07, "DD-PBE0": -0.08, "HISS": -0.23, "HSE06, relaxed": -0.07}, "barrier_eV": {"r²SCAN": 0.33, "HSE06": 0.26, "DD-PBE0": 0.26, "HISS": 0.22, "HSE06, relaxed": 0.26}, "barrier's_range_across_methods": {"eV": 0.11, "percent_of_their_mean": 40}, "repeats": [{"method": "r²SCAN in VASP 6.6.1, with its usual PAW potentials (In_d, Ga_d, Zn, O and H), at 600 eV and at the same k-point and structures. Where a filled level lies within 0.5 eV of the conduction edge, the lower of a singlet and a triplet is taken. A charged cell's PBEsol start warns of BRMIX, as it begins from neutral atoms.", "barrier_eV": 0.33}], "zero-point_change_eV": -0.09, "rates": {"100 °C": {"prefactor_THz": 96.0, "log10_of_the_rate_per_second": {"r²SCAN": 9.5, "HSE06": 10.5, "DD-PBE0": 10.4, "HISS": 11.0, "HSE06, relaxed": 10.5}, "range_in_decades": 1.4, "H's_rate_over_D's": 4.3}, "250 °C": {"prefactor_THz": 33.0, "log10_of_the_rate_per_second": {"r²SCAN": 10.4, "HSE06": 11.0, "DD-PBE0": 11.0, "HISS": 11.4, "HSE06, relaxed": 11.0}, "range_in_decades": 1.0, "H's_rate_over_D's": 2.9}, "400 °C": {"prefactor_THz": 19.0, "log10_of_the_rate_per_second": {"r²SCAN": 10.8, "HSE06": 11.3, "DD-PBE0": 11.3, "HISS": 11.6, "HSE06, relaxed": 11.4}, "range_in_decades": 0.8, "H's_rate_over_D's": 2.3}}}, {"hop": "the proton moves to another O", "saddles_on_the_way": 1, "H_moves_Å": [1.08], "film's_change": {"furthest_move": "O by 0.21 Å"}, "saddle": {"its_unstable_mode_moves_most": "H", "hydrogen": [{"nearest_O_Å": 1.234, "next_O_Å": 1.27, "between_those_O_Å": 2.49, "nearest_O's_metals": "Ga at 1.87 Å (4 O), In at 2.32 Å (6 O), In at 2.41 Å (6 O)", "Bader_charge_e": 0.61}], "atoms_within_3.5_Å_of_the_moving_H_xyz": "H 0.00 0.00 0.00; O -0.31 0.45 1.11; O 0.44 -0.61 -1.02; In 1.23 -2.02 0.36; Ga -1.18 -0.91 2.05; O -0.78 1.99 -1.52; O 2.43 -0.44 1.03; In -1.00 2.58 0.53; In 1.23 1.03 -2.41; O -0.70 -2.53 1.23; In 1.70 1.11 2.26; O 0.97 2.81 1.13; In -0.43 -1.82 -2.66; O -2.92 -0.83 1.47", "imaginary_wavenumber_cm⁻¹": 1126}, "end": {"hydrogen_is": "a hydroxyl", "hydrogen": [{"nearest_O_Å": 0.99, "next_O_Å": 1.96, "between_those_O_Å": 2.93, "nearest_O's_metals": "Ga at 1.90 Å (4 O), In at 2.37 Å (6 O), In at 2.46 Å (6 O)", "Bader_charge_e": 0.61}]}, "end_over_the_start_eV": {"r²SCAN": 0.19, "HSE06": 0.19, "DD-PBE0": 0.19, "HISS": 0.21, "HSE06, relaxed": 0.19}, "barrier_eV": {"r²SCAN": 0.42, "HSE06": 0.48, "DD-PBE0": 0.49, "HISS": 0.61, "HSE06, relaxed": 0.49}, "barrier's_range_across_methods": {"eV": 0.2, "percent_of_their_mean": 39}, "zero-point_change_eV": -0.13, "rates": {"100 °C": {"prefactor_THz": 310.0, "log10_of_the_rate_per_second": {"r²SCAN": 8.9, "HSE06": 8.0, "DD-PBE0": 7.8, "HISS": 6.2, "HSE06, relaxed": 7.9}, "range_in_decades": 2.7, "H's_rate_over_D's": 4.8}, "250 °C": {"prefactor_THz": 75.0, "log10_of_the_rate_per_second": {"r²SCAN": 9.9, "HSE06": 9.2, "DD-PBE0": 9.1, "HISS": 8.0, "HSE06, relaxed": 9.1}, "range_in_decades": 1.9, "H's_rate_over_D's": 3.1}, "400 °C": {"prefactor_THz": 37.0, "log10_of_the_rate_per_second": {"r²SCAN": 10.5, "HSE06": 10.0, "DD-PBE0": 9.9, "HISS": 9.0, "HSE06, relaxed": 9.9}, "range_in_decades": 1.5, "H's_rate_over_D's": 2.5}}}, {"hop": "the proton moves to another O", "saddles_on_the_way": 1, "H_moves_Å": [1.72], "film's_change": {"furthest_move": "O by 0.49 Å", "bonds_broken": "1 In–O"}, "saddle": {"its_unstable_mode_moves_most": "H", "hydrogen": [{"nearest_O_Å": 1.139, "next_O_Å": 1.31, "between_those_O_Å": 2.39, "nearest_O's_metals": "In at 2.18 Å (5 O), In at 2.20 Å (6 O), In at 2.21 Å (6 O)", "Bader_charge_e": 0.61}], "atoms_within_3.5_Å_of_the_moving_H_xyz": "H 0.00 0.00 0.00; O -0.55 -0.47 -0.88; O 0.71 -0.05 1.10; In -0.31 -1.94 0.71; In -0.11 1.30 -2.12; O 1.39 2.08 -0.86; In 2.54 0.87 0.46; O -1.83 0.98 2.05; In 0.20 1.35 2.66; O -2.18 2.20 -1.07; In -1.78 -1.58 -2.34; O 0.74 -3.38 -0.34; O -2.19 -2.17 1.63", "imaginary_wavenumber_cm⁻¹": 615}, "end": {"hydrogen_is": "a hydroxyl", "hydrogen": [{"nearest_O_Å": 0.975, "next_O_Å": 1.94, "between_those_O_Å": 2.6, "nearest_O's_metals": "In at 2.19 Å (6 O), In at 2.20 Å (6 O), In at 2.25 Å (5 O)", "Bader_charge_e": 0.59}]}, "end_over_the_start_eV": {"r²SCAN": 0.17, "HSE06": 0.17, "DD-PBE0": 0.17, "HISS": 0.17, "HSE06, relaxed": 0.18}, "barrier_eV": {"r²SCAN": 0.59, "HSE06": 0.61, "DD-PBE0": 0.61, "HISS": 0.66, "HSE06, relaxed": 0.61}, "barrier's_range_across_methods": {"eV": 0.07, "percent_of_their_mean": 11}, "zero-point_change_eV": -0.13, "rates": {"100 °C": {"prefactor_THz": 310.0, "log10_of_the_rate_per_second": {"r²SCAN": 6.5, "HSE06": 6.3, "DD-PBE0": 6.2, "HISS": 5.6, "HSE06, relaxed": 6.3}, "range_in_decades": 0.9, "H's_rate_over_D's": 3.6}, "250 °C": {"prefactor_THz": 100.0, "log10_of_the_rate_per_second": {"r²SCAN": 8.3, "HSE06": 8.2, "DD-PBE0": 8.1, "HISS": 7.6, "HSE06, relaxed": 8.1}, "range_in_decades": 0.7, "H's_rate_over_D's": 2.5}, "400 °C": {"prefactor_THz": 56.0, "log10_of_the_rate_per_second": {"r²SCAN": 9.3, "HSE06": 9.2, "DD-PBE0": 9.2, "HISS": 8.8, "HSE06, relaxed": 9.2}, "range_in_decades": 0.5, "H's_rate_over_D's": 2.1}}}]}, {"charge": "−1", "start": {"hydrogen_is": "H on metal", "hydrogen": [{"nearest_O_Å": 2.496, "its_metals": "Zn at 1.74 Å (3 O), In at 2.32 Å (5 O), In at 2.37 Å (5 O)", "Bader_charge_e": -0.51}]}, "search": "43 relaxations at neighbouring places, 24 NEBs and 31 saddles", "ionising": "It can give electrons to the conduction band, as it becomes a hydroxyl. In r²SCAN the lowest such way found has its top 1.17 eV over the start. That is only an upper bound, and has no rate, since the band lies well over its true edge at this k-point.", "hops": [{"hop": "H moves among the metals", "saddles_on_the_way": 2, "H_moves_Å": [5.04], "film's_change": {"furthest_move": "O by 1.32 Å", "move_over_0.5_Å": "8 O, 2 In and 1 Zn", "bonds_broken": "4 In–O and 3 Zn–O", "bonds_made": "5 In–O"}, "saddle": {"its_unstable_mode_moves_most": "H", "hydrogen": [{"nearest_O_Å": 2.231, "its_metals": "Zn at 1.76 Å (4 O), In at 1.97 Å (6 O), Zn at 2.03 Å (4 O)", "Bader_charge_e": -0.42}], "atoms_within_3.5_Å_of_the_moving_H_xyz": "H 0.00 0.00 0.00; Zn 0.29 -1.54 -0.80; In -0.17 -0.11 1.96; Zn 0.01 2.02 -0.14; O -1.58 1.31 0.86; O 0.93 -1.83 1.15; O -1.19 -0.68 -1.93; O 1.66 1.41 0.99; O 1.93 -0.52 -1.60; Zn 0.34 0.32 -2.66; In -2.80 0.39 -0.60; O 0.09 2.25 -2.09; In 3.22 0.51 -0.12", "imaginary_wavenumber_cm⁻¹": 43}, "end": {"hydrogen_is": "H on metal", "hydrogen": [{"nearest_O_Å": 2.339, "its_metals": "Zn at 1.57 Å (3 O), Ga at 1.97 Å (4 O)", "Bader_charge_e": -0.43}]}, "end_over_the_start_eV": {"r²SCAN": 0.34, "HSE06": 0.48, "DD-PBE0": 0.49, "HISS": 0.66, "HSE06, relaxed": 0.48}, "barrier_eV": {"r²SCAN": 1.01, "HSE06": 1.19, "DD-PBE0": 1.21, "HISS": 1.56}, "barrier's_range_across_methods": {"eV": 0.55, "percent_of_their_mean": 44}, "repeats": [{"method": "r²SCAN in VASP 6.6.1, with its usual PAW potentials (In_d, Ga_d, Zn, O and H), at 600 eV and at the same k-point and structures. Where a filled level lies within 0.5 eV of the conduction edge, the lower of a singlet and a triplet is taken. A charged cell's PBEsol start warns of BRMIX, as it begins from neutral atoms.", "barrier_eV": 0.92}], "zero-point_change_eV": -0.09, "rates": {"100 °C": {"prefactor_THz": 270.0, "log10_of_the_rate_per_second": {"HSE06": -1.7, "DD-PBE0": -2.0, "HISS": -6.6}, "range_in_decades": 4.9, "H's_rate_over_D's": 0.9}, "250 °C": {"prefactor_THz": 210.0, "log10_of_the_rate_per_second": {"HSE06": 2.8, "DD-PBE0": 2.6, "HISS": -0.7}, "range_in_decades": 3.5, "H's_rate_over_D's": 0.9}, "400 °C": {"prefactor_THz": 180.0, "log10_of_the_rate_per_second": {"HSE06": 5.3, "DD-PBE0": 5.2, "HISS": 2.6}, "range_in_decades": 2.7, "H's_rate_over_D's": 1.0}}, "notes": ["At the saddle, in r²SCAN, the highest filled level lies over the conduction edge or within 0.3 eV of it, so in a larger cell the band may take its electrons.", "At the saddle, a run in relaxed HSE06 failed."]}, {"hop": "H moves among the metals", "saddles_on_the_way": 2, "H_moves_Å": [3.6], "film's_change": {"furthest_move": "O by 1.37 Å", "move_over_0.5_Å": "7 O, 2 In and 1 Zn", "bonds_broken": "4 In–O and 1 Zn–O", "bonds_made": "6 In–O and 1 Zn–O"}, "saddle": {"its_unstable_mode_moves_most": "H", "hydrogen": [{"nearest_O_Å": 2.136, "its_metals": "In at 1.77 Å (4 O), In at 1.91 Å (6 O)", "Bader_charge_e": -0.39}], "atoms_within_3.5_Å_of_the_moving_H_xyz": "H 0.00 0.00 0.00; In -1.75 0.18 -0.20; In 1.18 -1.15 -0.95; O -0.78 1.72 1.00; O 1.71 -0.76 1.13; O -0.98 -1.74 -1.11; O 1.87 1.12 -1.09; In 0.48 0.49 2.45; In 0.85 2.68 -0.07; O 1.91 1.89 1.64; O -2.31 1.38 -1.69; O 1.05 -0.88 -3.11; O -1.25 -0.48 3.19; In 3.35 0.77 0.52", "imaginary_wavenumber_cm⁻¹": 380}, "end": {"hydrogen_is": "H on metal", "hydrogen": [{"nearest_O_Å": 2.361, "its_metals": "In at 1.83 Å (4 O), In at 2.04 Å (5 O), In at 2.40 Å (6 O)", "Bader_charge_e": -0.45}]}, "end_over_the_start_eV": {"r²SCAN": 0.03, "HSE06": 0.14, "DD-PBE0": 0.15, "HISS": 0.39, "HSE06, relaxed": 0.14}, "barrier_eV": {"r²SCAN": 1.09, "HSE06": 1.18, "DD-PBE0": 1.19, "HISS": 1.43, "HSE06, relaxed": 1.17}, "barrier's_range_across_methods": {"eV": 0.34, "percent_of_their_mean": 28}, "zero-point_change_eV": -0.04, "rates": {"100 °C": {"prefactor_THz": 69.0, "log10_of_the_rate_per_second": {"r²SCAN": -0.8, "HSE06": -2.0, "DD-PBE0": -2.3, "HISS": -5.5, "HSE06, relaxed": -2.0}, "range_in_decades": 4.6, "H's_rate_over_D's": 1.0}, "250 °C": {"prefactor_THz": 72.0, "log10_of_the_rate_per_second": {"r²SCAN": 3.4, "HSE06": 2.5, "DD-PBE0": 2.4, "HISS": 0.1, "HSE06, relaxed": 2.5}, "range_in_decades": 3.3, "H's_rate_over_D's": 1.1}, "400 °C": {"prefactor_THz": 75.0, "log10_of_the_rate_per_second": {"r²SCAN": 5.7, "HSE06": 5.1, "DD-PBE0": 4.9, "HISS": 3.2, "HSE06, relaxed": 5.1}, "range_in_decades": 2.6, "H's_rate_over_D's": 1.1}}}]}], "note_on_the_runs": "A run of rough relaxations has up to four, with the time of all and the steps of the longest.", "run_times": ["rough r²SCAN relaxations of a search, in our DFT code, 16 runs (175 atoms): 153 to 600 s each on 8 vCPUs (AMD EPYC, Intel Xeon).", "rough r²SCAN bands, with their saddles and descents, in our DFT code, 50 runs (175 atoms): 81 to 3,470 s each on 8 vCPUs (AMD EPYC).", "r²SCAN saddle search and single point, in our DFT code, 6 runs (175 atoms): 271 to 851 s each on 8 vCPUs (AMD EPYC).", "single points in HSE06, DD-PBE0, HISS, with the search for lower states, in our DFT code, 10 runs (175 atoms): 40 to 97 s each on one H200.", "HSE06 saddle search and single point, in our DFT code, 4 runs (175 atoms): 36 to 43 s each on one H200.", "r²SCAN relaxation and single point, in our DFT code, 5 runs (175 atoms): 231 to 303 s each on 8 vCPUs (AMD EPYC).", "HSE06 relaxation and single point, in our DFT code, 5 runs (175 atoms): 21 to 29 s each on one H200.", "the whole cell's rough r²SCAN force constants, by finite differences, in our DFT code, 7 runs (175 atoms): 175 to 217 s each on one H200."]}